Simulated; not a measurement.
{"formula": "Zr3N4", "space_group": "I-43d", "property": "each d shell's own U and V, and the gap and moments with them", "method": {"name": "linear response for U and V in r²SCAN, starting from the crystal as relaxed in r²SCAN", "program": "dft", "settings": {"element": "Zr"}, "run_in": "r²SCAN+U+V", "as_run": ["The DFT code calculated U and V by linear response in r²SCAN, without spin and with no atom moved, and repeated that until they were self-consistent."], "by_quantity": ["band gap: r²SCAN with its own U and V"], "in_general": "U, the repulsion within a d shell, and V, that with the ligands' p shells, come from their occupations' response to shifted levels, self-consistently in r²SCAN, on the ground state's structure and magnetic order. A U belongs to its functional and orbitals, here the 2+ ions'. Gaps missed measured ones by 0.4 eV on average in chlorides, bromides and chalcogenides, and 1 in oxides. MnF₂'s is over 3 eV too narrow. The DFT code calculates the states, their responses and each U and V. Our own scripts take means, gaps and orbitals' shares from its outputs, and the middle of any V that it gives only as a range.", "caveats": ["U and V are calculated, but the orbitals on which they act were chosen here partly for giving gaps nearer to some measured ones, perhaps including this crystal's."]}, "notes": ["The DFT code calculated U and V by linear response in r²SCAN, without spin and with no atom moved, and repeated that until they were self-consistent."], "structure": {"cell": {"a": 6.776}, "sites": [["Zr", "12a", 0.375, 0, 0.25], ["N", "16c", 0.0647, 0.0647, 0.0647]], "relaxed_in": "r²SCAN", "starting_structure": "a measured one from the Crystallography Open Database"}, "values": {"mean_U_by_linear_response_in_r²SCAN_in_eV": 3.42, "mean_V_to_the_ligands_by_linear_response_in_r²SCAN_in_eV": 0.74, "band_gap_by_r²SCAN+U+V_in_eV": 1.63, "band_gap_by_r²SCAN+U_with_its_own_U_and_no_V_in_eV": 1.5, "largest_moment_of_an_atom_by_r²SCAN+U+V_in_μB": 0}, "notes_on_the_results": {"notes": ["U: Zr 3.42 eV. V: Zr–N 0.83 eV at 2.22 Å and 0.65 eV at 2.49 Å.", "Raising the d levels of one Zr atom drives electrons out of its shell at 0.343 per eV with the potential held, and at 0.172 once the other electrons have responded. U is roughly the difference of those two rates' reciprocals.", "Occupations of the natural d orbitals, out of 1: Zr, 2.15 electrons, 0.29, 0.23, 0.19 × 3 of each spin.", "Band gap: U and V give 1.63 eV, the same U alone gives 1.50 eV, and plain r²SCAN gives 1.01 eV.", "Within 0.3 eV of the k-mesh's band edges, the valence band is 96% N p, and the conduction band 93% Zr d and 4% N p. Here d is counted on the 2+ ions' orbitals."]}, "run_times": {"this_calculation": ["r²SCAN+U+V self-consistent Hubbard parameters by DFPT with ground states and bands (14 atoms, 2×2×2 k-mesh, 2×2×2 q-mesh): 2.3 min on 4 vCPUs (AMD EPYC)."]}}